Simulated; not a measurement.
{"formula": "AgTiMoO6", "space_group": "P1", "property": "refractive index and optical absorption", "method": {"name": "r²SCAN by independent particles, moved to HSE06's gap, without excitons, local fields, phonons or spin–orbit coupling", "program": "dft", "known_error": "We have no test on magnets, and in our tests on 54 other crystals with direct gaps over 1.2 eV, it missed the refractive index measured below the gap by 3% on average."}, "notes": ["The onsets share the error of HSE06's gap. We have no test on such magnets, and in our tests on 44 magnetic insulators of 3d metals HSE06 missed the measured gap by 0.7 eV on average.", "The remaining notes are on the crystal's structure and ground state.", "r²SCAN can choose the wrong magnetic order, or give one to a crystal that really has none."], "caution": "Some of these results are doubtful; see the notes after them.", "values": {"refractive_index_at_long_wavelengths": 2.79, "electronic_permittivity": 7.91, "refractive_index_at_589_nm": 2.0, "refractive_index_at_589_nm_by_polarisation": {"at 39° from a": 1.87, "at 30° from c": 1.8, "at 60° from a": 2.35}, "birefringence_at_long_wavelengths": 0.776, "birefringence_at_589_nm": 0.548, "abbe_number": null, "onset_of_direct_absorption_at_1_per_μm_eV": 1.88, "onset_above_band_gap_eV": 0.11, "onset_of_direct_absorption_at_10_per_μm_eV": 1.88, "direct_absorption_at_589_nm_per_μm": 56, "efficiency_of_an_ideal_solar_cell_0.5_μm_thick_by_direct_absorption_percent": 23.7}, "structure": {"cell": {"a": 4.776, "b": 5.063, "c": 5.097, "alpha": 117.47, "beta": 93.74, "gamma": 93.27}, "sites": [["Ag", "1a", 0, 0, 0], ["Ti", "1a", 0.5609, 0.6694, 0.3376], ["Mo", "1a", 0.4619, 0.331, 0.6593], ["O", "1a", 0.2795, 0.5983, 0.6009], ["O", "1a", 0.283, 0.9848, 0.3486], ["O", "1a", 0.2957, 0.3365, 0.9819], ["O", "1a", 0.7276, 0.6511, 0.0103], ["O", "1a", 0.7292, 0.0171, 0.6588], ["O", "1a", 0.7302, 0.3943, 0.4165]], "relaxed_in": "r²SCAN", "starting_structure": "a calculated one from the Alexandria database"}, "ground_state": {"method": "r²SCAN", "program": "dft", "energy_above_hull_meV_per_atom": 82, "magnetic_order": "antiferromagnetic"}, "notes_on_the_results": {"notes": ["Every transition is moved up by 1.23 eV, which makes the least direct gap 1.88 eV, as in HSE06. The band gap in HSE06 is 1.77 eV, and without phonons nothing is absorbed between the two.", "The transition across r²SCAN's least direct gap is weak: its Kane energy 2|p|²/m is 0.10 eV, as a mean over polarisations. No transition at that point up to 3.0 eV higher has a mean Kane energy of 1 eV. But absorption is strong just above that gap, so the transition across the least direct gap doesn't describe the edge.", "The polarisations' onsets lie close together: their spread, from where one reaches 1 per μm to where all do, is 0.02 eV.", "Up to 9 eV, the mean ε₂, smoothed by 0.1 eV, has peaks of 18 at 2.0 eV, 3.2 at 3.2 eV and 7.2 at 5.1 eV.", "Light of 589 nm lies above the direct gap, so the index there is the real part of a complex one, which we haven't tested and which can change fast with the wavelength. The mean index doesn't rise from 656 nm to 486, where it is 5.35 and 2.23, so it has no Abbe number.", "The mean indices, the absorption, its onsets and the efficiency are from n and k averaged over the three principal polarisations, whose permittivities are the eigenvalues of the complex tensor. The electronic permittivity is the mean of those eigenvalues in the static limit, and so needn't be the mean index squared. At 589 nm the three polarisations have indices of 1.78, 1.89 and 2.34, and coefficients 4πk/λ of 66, 99 and 2.2 per μm. The principal polarisations aren't all linear here, so their indices differ from those of linear ones, which give the birefringence. Where the polarisations differ much, a real film or powder can be far from their mean, depending on its grains' size and orientation. For the second polarisation, ε₁ is negative, and a flat face would reflect 75% of the light, so the coefficient says how fast light dies away inside the crystal, and not how much of a beam is absorbed. Strong transitions at lower photon energies push at least one polarisation's ε₁ near or below zero there. Local fields and those transitions' lifetimes would move and weaken that resonance, so the values at this wavelength are only rough.", "Sunlight (AM1.5G) offers 20.4 mA/cm² above the band gap of 1.77 eV, of which a film 500 nm thick on a mirror, with no reflection at its front, absorbs 17.5 by direct transitions. With only the radiative loss of a perfect absorber with that gap, a film's efficiency would be 23.7%. That is as uncertain as the absorption near the edge.", "The shift exceeds the gap that it corrects, so the strength of the absorption near the edge is uncertain. Where that absorption is strong, the index is uncertain too, even at long wavelengths. In a magnet one shift for all transitions is crude, and those within an ion's own shell, which colour many such crystals, are missing.", "The remaining notes are on the crystal's structure and ground state.", "Without a U, the gap in r²SCAN of a compound with moments on an open d shell can be several times too narrow."]}, "run_times": {"this_property": ["HSE06 single point with band energies (18 atoms, 32 k-points, bands at 11 k-points, spin-polarised): 61 s on 16 vCPUs (AMD EPYC).", "r²SCAN single point with independent-particle optics (18 atoms, 480 k-points, 240-point k-mesh for the optics, 151 bands, k·p interpolation between the k-points, spin-polarised): 2.9 min on 16 vCPUs (AMD EPYC).", "r²SCAN single point with independent-particle optics (18 atoms, 480 k-points, 1 k-point for the optics, 43 empty bands, spin-polarised): 1.7 min on 16 vCPUs (AMD EPYC).", "Together these used 89 vCPU-minutes."]}}